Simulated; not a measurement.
{"formula": "Zr", "space_group": "P6_3/mmc", "property": "the elastic constants, and the bulk, shear and Young's moduli", "method": {"name": "small strains, starting from the crystal as relaxed in PBE+D3", "program": "our DFT code", "run_in": "PBE+D3", "as_run": ["Our DFT code strained the relaxed crystal, in PBE+D3."], "in_general": "The cell is strained slightly along each independent direction, its atoms are relaxed, and the elastic constants are read from the stresses, in the ground state's own method and magnetic order. The moduli are Hill's means for a dense polycrystal at 0 K. They say how a perfect crystal gives at first, and nothing of when it yields or breaks. Our DFT code, VASP or ABINIT gives the forces and stresses, and our own scripts fit the constants to them. Outside our DFT code they also relax the atoms, and they correct VASP's stress for its cutoff."}, "notes": ["Our DFT code strained the relaxed crystal, in PBE+D3."], "values": {"bulk_modulus_in_GPa": 99, "shear_modulus_in_GPa": 35, "Young's_modulus_in_GPa": 93}, "structure": {"cell": {"a": 3.184, "c": 5.114}, "sites": [["Zr", "2c", "1/3", "2/3", 0.25]], "relaxed_in": "PBE+D3", "starting_structure": "a measured one from the Crystallography Open Database"}, "notes_on_the_results": {"notes": ["Elastic constants in GPa (atoms relaxed under strains of about 2%, x along a and y in the plane of a and b): C₁₁ = 153, C₁₂ = 66.1, C₁₃ = 70.3, C₃₃ = 175, C₄₄ = 23.6.", "A polycrystal, by Hill's mean: bulk modulus 99.0 GPa, shear modulus 34.6 GPa, Young's modulus 93.0 GPa, Poisson's ratio 0.34."]}, "run_times": {"this_calculation": ["Our DFT code, PBE+D3 relaxation in a fixed cell for the elastic constants, 2 runs (2 atoms, 10,816 k-points, 1 step): 3 to 6 s each on 4 vCPUs.", "Our DFT code, PBE+D3 relaxation in a fixed cell for the elastic constants, 2 runs (2 atoms, 10,816 k-points): 12 s (3 steps) and 42 s (4 steps) on 16 vCPUs.", "Together these used 15 vCPU-minutes."]}}